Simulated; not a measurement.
{"formula": "K4FeP2S8", "space_group": "P-1", "property": "magnetic ground state among collinear orders", "method": {"name": "r²SCAN+rVV10", "program": "dft", "known_error": "On insulators without a U in our tests, it told rightly whether a magnet has a net moment or is an antiferromagnet in 124 of 135, missed measured ordered moments by 0.4 μB on average, and gave an order to 9 of 22 that really have none. Its competing phases and elements may have used any of our builds. Put on one zero, their energies agreed within 0.13 meV per atom in nine of ten, but about one magnetic run in fifty ended in another state."}, "notes": ["The moments are spins alone, and a site's is that within a sphere whose radius is about 0.4 of its atom's shortest bond.", "Without a U, the gap in r²SCAN+rVV10 of a compound with moments on an open d shell can be several times too narrow."], "caution": "Some of these results are doubtful; see the notes after them.", "values": {"magnetic_order": "ferromagnetic", "kind_of_order_is_decided_in_this_method": false, "net_moment_μB_per_formula_unit": 2.0, "magnetisation_T": 0.061, "site_moments_μB": {"Fe": 1.94}, "list_of_orders": [{"order": "spins opposed in none of the Fe–Fe pairs at 6.37 Å, all at 6.90 Å and none at 8.87 Å", "energy_meV_per_magnetic_atom": -0.2}, {"order": "spins opposed in none of the Fe–Fe pairs at 6.37 Å, all at 6.90 Å and all at 8.87 Å", "energy_meV_per_magnetic_atom": -0.1}, {"order": "spins opposed in none of the Fe–Fe pairs at 6.37 Å, none at 6.90 Å and all at 8.87 Å", "energy_meV_per_magnetic_atom": 0.0}, {"order": "parallel spins", "energy_meV_per_magnetic_atom": 0}, {"order": "spins opposed in all of the Fe–Fe pairs at 6.37 Å, all at 6.90 Å and none at 8.87 Å", "energy_meV_per_magnetic_atom": 0.2}]}, "structure": {"cell": {"a": 6.369, "b": 6.899, "c": 8.867, "alpha": 87.44, "beta": 79.42, "gamma": 82.73}, "sites": [["K", "2i", 0.2694, 0.771, 0.5036], ["K", "2i", 0.2952, 0.3304, 0.1346], ["Fe", "1a", 0, 0, 0], ["P", "2i", 0.1681, 0.2641, 0.7333], ["S", "2i", 0.1424, 0.8001, 0.1714], ["S", "2i", 0.2271, 0.5213, 0.8048], ["S", "2i", 0.231, 0.245, 0.5021], ["S", "2i", 0.3187, 0.0325, 0.8499]], "relaxed_in": "r²SCAN+rVV10", "starting_structure": "a calculated one from the Open Quantum Materials Database"}, "ground_state": {"method": "r²SCAN+rVV10", "program": "dft", "energy_above_hull_meV_per_atom": 39}, "notes_on_the_results": {"notes": ["By their coarse meshes of k-points, the list's energies can be several meV off.", "The lowest orders that were compared lie within 1 meV per magnetic atom of each other, so in this method the crystal would order only below about 10 K, if at all, unless other pairs of spins couple more strongly.", "The magnetic order is undecided, since the lowest states are too close to rank with confidence. One of them has opposed spins and no net moment, and the values are for another.", "No state is clearly lower than this one, of those found from 13 collinear starts. The list's distances and energies, per Fe, are from rougher runs with fewer k-points, on the structure relaxed from parallel spins. With the full k-points, and relaxed only where that promised a gain, the best other state lies 0.2 meV per Fe lower. That is so slight that parallel spins are shown by convention. The gap depends on the order: in r²SCAN+rVV10 and on the same k-points, another state, with opposed spins and no net moment, has a gap that is 0.08 eV wider. The list leaves out further states, from +0.3 up."]}}